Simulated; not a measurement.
{"formula": "CaPd5", "space_group": "P6/mmm", "property": "Bader charges", "method": {"name": "r²SCAN, with Bader's analysis of the density", "program": "our DFT code", "known_error": "In our tests on over 100 crystals, our DFT code's and VASP's mean charges of an element differed by 0.01 e in the median, and by about 0.3 e at most, in perchlorates, where our DFT code's match a calculation with all the electrons."}, "notes": ["Sites are numbered by element in the order of the structure's list, and are given only where an element's atoms differ by 0.05 e or more.", "A Bader charge is not an oxidation state: in a salt it's usually smaller, and in an alloy it also counts how the atoms share the space.", "Our own script averages the atoms' charges, and gives any maximum of the density on a bond between two like atoms of a non-metal or metalloid to those atoms.", "Electrons between the atoms, as in an electride, count as an atom's unless the density has a maximum there."], "caution": "The crystal's structure or ground state is in some doubt; see the notes after the results.", "structure": {"cell": {"a": 5.298, "c": 4.417}, "sites": [["Ca", "1a", 0, 0, 0], ["Pd", "2c", "1/3", "2/3", 0], ["Pd", "3g", 0.5, 0, 0.5]], "relaxed_in": "r²SCAN", "starting_structure": "a calculated one from the Materials Project"}, "values": {"mean_charges_e": {"Ca": 1.47, "Pd": -0.29}, "charges_of_unlike_sites_e": {"Pd1": -0.33, "Pd2": -0.27}, "mean_basin_volumes_Å3": {"Ca": 13.8, "Pd": 18.7}}, "ground_state": {"method": "r²SCAN", "program": "our DFT code", "energy_above_hull_meV_per_atom": 8, "magnetic_order": "none"}, "notes_on_the_results": {"notes": ["The remaining notes are on the crystal's structure and ground state.", "Learned potentials relaxed some other structures of this formula and put them higher, and DFT didn't calculate them, so one may still be lower."]}, "run_times": {"this_property": ["Our DFT code, r²SCAN single point with Bader charges (6 atoms, 1,100 k-points): 9 s on 4 vCPUs (AMD EPYC)."]}}